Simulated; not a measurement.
{"formula": "LaIrIn2", "space_group": "Cmcm", "property": "Bader charges", "method": {"name": "r²SCAN, with Bader's analysis of the density", "program": "our DFT code", "known_error": "In our tests on over 100 crystals, our DFT code's and VASP's mean charges of an element differed by 0.01 e in the median, and by about 0.3 e at most, in perchlorates, where our DFT code's match a calculation with all the electrons."}, "notes": ["A Bader charge is not an oxidation state: in a salt it's usually smaller, and in an alloy it also counts how the atoms share the space.", "Our own script averages the atoms' charges, and gives any maximum of the density on a bond between two like atoms of a non-metal or metalloid to those atoms.", "Electrons between the atoms, as in an electride, count as an atom's unless the density has a maximum there.", "The values leave out spin–orbit coupling."], "structure": {"cell": {"a": 4.462, "b": 10.28, "c": 8.151}, "sites": [["La", "4c", 0, 0.0647, 0.25], ["Ir", "4c", 0, 0.7865, 0.25], ["In", "8f", 0, 0.3503, 0.0509]], "relaxed_in": "r²SCAN", "starting_structure": "a calculated one from the Materials Project"}, "values": {"mean_charges_e": {"La": 1.44, "Ir": -1.58, "In": 0.07}, "mean_basin_volumes_Å3": {"La": 22.6, "Ir": 25.9, "In": 22.5}}, "ground_state": {"method": "r²SCAN", "program": "our DFT code", "energy_above_hull_meV_per_atom": 0, "magnetic_order": "none"}, "run_times": {"this_property": ["Our DFT code, r²SCAN single point with Bader charges (8 atoms, 480 k-points): 16 s on 4 vCPUs (AMD EPYC)."]}}